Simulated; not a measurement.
{"formula": "Bi3In5S12", "space_group": "C2/m", "property": "point defect", "of": {"defect": "interstitial H"}, "method": {"name": "DD-RSH-CAM supercell at one k-point, with the atoms held where r²SCAN left them after a search in PBEsol, and corrected for its size", "program": "VASP 6.6.1, with our DFT code for the band gap and the permittivities, and pydefect 0.10.1 for the correction", "known_error": "Hydrogen's levels were 0.13 eV from measured ones on average in eight semiconductors."}, "notes": ["Charges from +1 to −3 were calculated, in a supercell of 120 atoms whose images lie 11.7 Å apart. There, at one mean-value k-point, away from Γ, VASP relaxed 17 defect structures with PBEsol, and then, with r²SCAN, the best at each charge that the defect held. A relaxation stops, often at its first step in the second functional, once it is predicted to gain under 4 meV more in the first or 8 meV in the second, and that gain is counted. One that runs out of steps may have up to 50 meV left. The size correction (after Kumagai and Oba) uses a static permittivity of 28 to 62 by axis.", "Only its likeliest places were calculated, so a lower one may have been missed. Only the nearest neighbours are listed, so longer bonds may be left out.", "The remaining notes are on the crystal's structure and ground state.", "With spin–orbit coupling a gap in r²SCAN is usually too narrow, so it needn't be nearer the real one than the gap without."], "caution": "Some of these results are doubtful; see the notes after them.", "structure": {"cell": {"a": 33.423, "b": 3.892, "c": 14.464, "beta": 90.36}, "sites": [["Bi", "4i", 0.1344, 0, 0.4855], ["Bi", "4i", 0.3228, 0, 0.7699], ["Bi", "4i", 0.447, 0, 0.2902], ["In", "2a", 0, 0, 0], ["In", "2c", 0, 0, 0.5], ["In", "4i", 0.0698, 0, 0.22], ["In", "4i", 0.2179, 0, 0.9161], ["In", "4i", 0.3264, 0, 0.2799], ["In", "4i", 0.4022, 0, 0.0059], ["S", "4i", 0.0057, 0, 0.3187], ["S", "4i", 0.0621, 0, 0.9013], ["S", "4i", 0.1144, 0, 0.6816], ["S", "4i", 0.1251, 0, 0.1028], ["S", "4i", 0.193, 0, 0.3482], ["S", "4i", 0.2217, 0, 0.7372], ["S", "4i", 0.2277, 0, 0.0902], ["S", "4i", 0.3185, 0, 0.4591], ["S", "4i", 0.3376, 0, 0.1016], ["S", "4i", 0.397, 0, 0.6897], ["S", "4i", 0.4472, 0, 0.4729], ["S", "4i", 0.4661, 0, 0.8947]], "relaxed_in": "r²SCAN", "starting_structure": "a calculated one from the Materials Project"}, "values": {"host_band_gap_eV": 2.23, "stable_charges": null, "transition_levels": null}, "ground_state": {"method": "r²SCAN", "program": "our DFT code", "energy_above_hull_meV_per_atom": 10, "magnetic_order": "none"}, "notes_on_the_results": {"notes": ["VASP then ran DD-RSH-CAM on five of the defect's structures and on the perfect cell, with the atoms held. Those are the states that were stable in r²SCAN or might become so, and the hybrid hasn't tested any other charge. The valence-band top is the perfect cell's highest level, moved by r²SCAN's step from its k-point to the true top, and the gap of 2.2 eV is DD-RSH-CAM's by our DFT code. These values leave out spin–orbit coupling, which narrows the ground state's gap by 0.12 eV. DD-RSH-CAM's share of exact exchange falls from 100% at short range to 11% at long range, which is the inverse of the crystal's electronic permittivity, and is half way between at 0.4 Å.", "A charge of −3 isn't counted, since its last carriers are probably the band's own, which only so small a cell holds near the defect.", "As the Fermi level rises through the gap, the defect's charge seems to go from +1 to −3. (+1/−3) isn't settled: at a charge of 0, the search for a trapped electron found only one that has at most a quarter of its orbital on any one atom, and whose depth this method can't give. The charge of −3 may not be stable at all, since the state at a charge of 0 may lie lower.", "Counting from the valence-band top, the study from r²SCAN's energies, in HSE06's gap of 2.1 eV, has (+1/0) not settled.", "At a charge of +1, it has 1 S at 1.35 Å. At a charge of −3, it has 1 Bi at 1.83 Å and 1 S at 1.94 Å.", "In DD-RSH-CAM some of the charge is in a band at a charge of 0, so that state is left out.", "At a charge of −3 a carrier has a wide orbital, which in so small a cell gains up to 0.14 eV too much by exchange with itself, so it may be bound that much less.", "These further numbers aren't settled. A state at a charge of 0 isn't counted, since some of the charge is in a band. If it is counted, then by DD-RSH-CAM's own states, at +1, 0, −1, −2 and −3, (+1/0) lies 0.03 eV below the conduction-band bottom, and (0/−3) lies 0.01 eV below the conduction-band bottom. The energy of an electron in a wide orbital depends on the cell. At its one k-point, the perfect crystal's lowest empty level lies 0.20 eV above the conduction-band bottom, and the electron gains up to 0.14 eV by exchange with itself.", "The remaining notes are on the crystal's structure and ground state.", "The ground state's band edges weren't searched for again with spin–orbit coupling, so its gap with that may be too wide.", "Spin–orbit coupling narrows the gap in r²SCAN little, if at all. In our tests on such compounds of Pb, Bi or Po, that gap was typically 20 to 30% narrower than HSE06's, which may itself be too wide."]}, "run_times": {"this_property": ["Our DFT code, r²SCAN DFPT permittivity and Born charges with their ground state (40 atoms, 40 k-points, further k-points of its own for the field's response): 3.8 min on 16 vCPUs (AMD EPYC).", "Our DFT code, RPA@r²SCAN dielectric matrix at one q-point with its ground state (40 atoms, 3 k-points, 3,925 empty bands, 100 eV screening cutoff): 12 min on 16 vCPUs (Intel Xeon).", "Our DFT code, DD-RSH-CAM single point (40 atoms, 10 k-points): 3.9 min on 32 vCPUs (Intel Xeon).", "Our DFT code, DD-RSH-CAM's screened stand-in single point with band energies (40 atoms, 10 k-points, bands at 4 k-points): 7.3 min on 32 vCPUs (Intel Xeon).", "Our DFT code, r²SCAN single point (40 atoms, 20 k-points): 7 s on 16 vCPUs (AMD EPYC).", "Our DFT code, HSE06 single point with band energies (40 atoms, 10 k-points, bands at 4 k-points): 4.7 min on 32 vCPUs (AMD EPYC).", "Our DFT code, r²SCAN single point with band energies (40 atoms, 40 k-points, bands at 4 k-points): 12 s on 16 vCPUs (AMD EPYC).", "Our DFT code, r²SCAN DFPT Γ-point phonons, permittivity and Born charges with their ground state (40 atoms, 40 k-points, further k-points of its own for the field's response): 10 min on 16 vCPUs (AMD EPYC).", "Our DFT code, r²SCAN DFPT Γ-point phonons with their ground state (40 atoms, 96 k-points): 39 min on 16 vCPUs (AMD EPYC).", "pydefect, finite-size charge corrections, 27 runs: 2 to 4 s each on 4 vCPUs, summing to 73 s.", "Its runs, timed or not, include those on the perfect crystal, and the semilocal search for the defect's structures."]}}